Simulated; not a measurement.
{"material": "amorphous Ge₄₃Se₃₃Te₂₄", "family": "infrared chalcogenide glasses", "design": {"base": "Ge", "second": "Se", "second_percent": 33, "third": "Te", "third_percent": 24, "fourth": null, "fourth_percent": 0}, "nominal_atomic_percent": {"Ge": 43.0, "Se": 33.0, "Te": 24.0}, "method": "A learned potential (a NEP) cooled 6 melts of about 100 atoms (starting temperature 1200 K) at 0.7 K/ps, under 0.3 GPa, and another, PET-MAD, annealed them. r²SCAN+rVV10 then relaxed each glass's atoms and volume at 0 K. The melts were cooled under a load, which was chosen to bring six trial glasses near their measured densities. So fast a quench leaves more disorder than a real glass has, and the composition may really crystallise or unmix. VASP then calculated the cells in r²SCAN+rVV10 at one k-point, without spin. A cell counts as relaxed if no force is over 0.15 eV/Å. A learned potential proposes how the ions follow a strain or a field, and directions in which it slides are pinned. That can leave one cell's modulus a fifth too high. The moduli are Voigt's averages, an upper bound. Neighbours are counted within 0.4 Å of the sum of their covalent radii but not across four-membered rings, and their means are over the atoms. The mean bond length averages each kind of bond's median. The formation energy is from the elements' crystals and molecules, whose runs had their own cutoff and k-meshes, with no correction. The electrons' responses are plain r²SCAN's. The spectrum is of independent electrons on a finer mesh, with the empty bands raised by HSE06's shift. Tauc's line is fitted where α is 100,000 to 400,000 per cm. The index is at 1550 nm, from that spectrum alone. The index leaves out the defects' absorption, below the Tauc gap or under 0.25 eV in r²SCAN. A nearly gapless cell's index can be a fifth from the others'.", "check_against_measurements": {"summary": "Against measurements on chalcogenide films and glasses, this method's mean error, and its root-mean-square error in a change, were: density 3% low and 4% (32 cases, and 1 with no value); Young's modulus 14% low and 20% (32 cases); index 7% high and 11% (18 cases); dielectric constant κ 4% high and 24% (8 cases, and 2 with no value); Tauc gap 22% low and 29% (27 cases). Over amorphous materials of all sorts, they were 1% high and 2% for 50 bond lengths, and 1% high and 13% for 53 coordination numbers. Between like materials the Tauc gap did no better than predicting no change. There were too few cases to judge dielectric constant κ. No formation energy or thermal conductivity was compared.", "properties": {"density": {"bar": "met", "least_change_taken_as_resolved": "10%"}, "Young's modulus": {"bar": "missed, with an error in a change of 20%, against a bar of 13% and 44% for predicting no change", "least_change_taken_as_resolved": "22%"}, "refractive index": {"bar": "missed, with an error in a change of 11%, against a bar of 3.5% and 22% for predicting no change", "least_change_taken_as_resolved": "13%"}, "mean bond length": {"bar": "missed, with an error in a change of 2.7% among films, against a bar of 2% and 22% for predicting no change", "least_change_taken_as_resolved": "4%"}, "mean coordination number": {"bar": "missed, with an error in a change of 13% (15% among films), against a bar of 10% and 69% for predicting no change", "least_change_taken_as_resolved": "17%"}}, "failed": {"Tauc gap, between like materials": "an error in a change of 29%, against a bar of 9% and 24% for predicting no change"}}, "remarks": ["Tauc's line is fitted to the cells' mean r²SCAN spectrum of independent electrons, raised by that much, where α is 100,000 to 400,000 cm⁻¹."], "caution": "Some of these results are doubtful; see the notes after them.", "density_g_per_cm3": {"mean": 4.947, "standard_error": 0.04, "cells": 6}, "youngs_modulus_gpa": {"mean": 24.306, "standard_error": 0.644, "cells": 6}, "refractive_index": {"mean": 3.785, "standard_error": 0.052, "cells": 4}, "static_dielectric_constant": {"mean": 23.126, "standard_error": 3.392, "cells": 3}, "tauc_gap_ev": {"mean": 0.709, "standard_error": 0.057, "cells": 4}, "mean_coordination": {"mean": 2.85, "standard_error": 0.018, "cells": 6}, "mean_bond_length_angstrom": {"mean": 2.536, "standard_error": 0.015, "cells": 6}, "formation_energy_ev_per_atom": {"mean": -0.069, "standard_error": 0.004, "cells": 6}, "reuss_lower_bound_on_youngs_modulus_gpa": 22.417, "neighbours": {"Ge": {"Ge": {"number": 0.558, "median_distance_angstrom": 2.524}, "Se": {"number": 1.736, "median_distance_angstrom": 2.427}, "Te": {"number": 1.271, "median_distance_angstrom": 2.681}}, "Se": {"Ge": {"number": 2.263, "median_distance_angstrom": 2.427}}, "Te": {"Ge": {"number": 2.278, "median_distance_angstrom": 2.681}, "Te": {"number": 0.069, "median_distance_angstrom": 2.839}}}, "spectrum": {"note": "Near and below the gap it includes the defect states that so fast a quench leaves.", "photon_energy_ev": [0.2, 0.7, 1.2, 1.7, 2.2, 2.7, 3.2, 3.7], "epsilon_2": [0.0, 1.611, 3.455, 6.742, 8.245, 9.952, 11.072, 12.048]}, "notes_on_the_results": {"remarks": ["Cell 4 gave no response to a field. Its ε∞ was very uneven or far too large, as a level in the gap can make it, and is left out.", "Cell 2's response to a field is kept, but is doubtful. Its gap in r²SCAN is under 0.25 eV on the spectrum's finer mesh, and defect levels often inflate such a cell's ε∞, which here is 13.9.", "Where a cell's gap on that mesh is over 0.25 eV, ε∞ is 12.5, 10.8.", "HSE06's highest filled and lowest empty levels at Γ, which may be a defect's, lie 0.80, 0.60, 0.80, 1.15 eV apart in the cells. It puts the six levels on each side of the gap 0.35 eV further apart, on average, than r²SCAN does.", "The cells' own indices are 3.739, 3.890, 3.657, 3.864, and those cells' mean density is 4.979 g/cm³.", "These cells' mean spectrum absorbs at the index's wavelength (α is about 20,000 cm⁻¹), so that figure is the real part."]}, "run_times": ["melt and quench on a learned NEP in LAMMPS, and an anneal on PET-MAD-S 1.6, 6 runs (100 atoms): 1,170 to 2,576 s each on 4 vCPUs (AMD EPYC).", "r²SCAN+rVV10 relaxation in VASP, 6 runs (100 atoms): 649 to 1,205 s each on 16 vCPUs (AMD EPYC, Intel Xeon).", "r²SCAN response to a field in VASP, 4 runs (100 atoms): 2,446 to 4,501 s each on 16 vCPUs (AMD EPYC).", "r²SCAN+rVV10 force constants in VASP, 4 runs (100 atoms): 623 to 1,078 s each on 16 vCPUs (AMD EPYC, Intel Xeon).", "r²SCAN+rVV10 elastic constants in VASP, 6 runs (100 atoms): 513 to 1,763 s each on 16 vCPUs (AMD EPYC, Intel Xeon).", "HSE06 levels in VASP, 4 runs (100 atoms): 218 to 398 s each on 16 vCPUs (AMD EPYC, Intel Xeon).", "r²SCAN optical spectrum in VASP, 4 runs (100 atoms): 503 to 778 s each on 16 vCPUs (AMD EPYC, Intel Xeon)."]}